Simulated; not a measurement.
{"material": "amorphous SiO₂/largely crystalline HfO₂ with an oxide layer of 50% La and 50% Lu, at 10.9×10¹⁴ cations/cm²", "family": "thinner and thicker dipole layers between amorphous silica and largely crystalline hafnia", "design": {"dopant": "La", "codopant": "Lu", "share": 50, "cations": 12}, "added_cations_1e14_per_cm2": {"La": 5.44, "Lu": 5.44}, "method": "Learned potentials made this structure. NEP89 quenched the two films, and PET-MAD relaxed them, and then, with every mass set to 25 u, melted the middle of the stack at 5000 K, held it at 3200 K for 4.5 ps, cooled it to 1400 K in 9 ps and then to 100 K, and relaxed it. r²SCAN at 500 eV (PAW, Γ point, dipole correction) then relaxed it for up to 12 steps, towards 0.12 eV/Å. Atoms tagged 0 stayed where the potentials put them, and those tagged 2 moved as one body. The undoped stacks' and crystalline oxides' values were calculated beforehand in the DFT code, with the same PAW files. A threshold shift is the vacuum step of a blank, which is the same stack with a layer of HfO₂, less this stack's. The blank's layer has as many cations as this one. What HSE06 adds to the blank is taken from a blank with eight. No cell was tested for whether bonds still join the silica to the hafnia.", "check_against_measurements": "At this dose the method failed its check. With La, Al and Y, mean shifts from the blank were 0.37 V off, where predicting no shift gives 0.29, though the three came out in the measured order. From the stack with no layer, which wasn't the check's zero, they were 0.20 V off. The measured values were interpolated or scaled from other doses, and the other elements and quantities are unchecked at this one. Measured with La alone, in other stacks: −55 mV for each 10¹⁴/cm² (Suarez-Segovia et al., IEEE Electron Device Letters), and −0.35 V from a cap of unknown dose (Sato et al., VLSI Symposium 2008). No measured shift was compared for Lu.", "limits": "There is no silicon channel, gate metal or fixed charge, and the layer was put at the interface by hand. The potentials have no explicit long-range electrostatics. PET-MAD's energies favour large dipoles more than r²SCAN's do, so it probably exaggerates differences between layers. The slab's free faces can set its gap. The melt's height is fixed by an assumed volume for each oxide, which the added thickness mostly repeats.", "note": "This is one small glass. Its step scatters from glass to glass by 0.6 to 1.2 V, depending on the layer, so only the mean of many is a prediction. A state's shares are as the DFT code divides it among the atoms, and another division would give other shares.", "zero_of_the_shifts": "The blank only adds HfO₂ to HfO₂, which should shift nothing, yet its vacuum step lies 0.41 ± 0.05 V from that of the stack with no layer, for an unknown cause. So the zero of these shifts is unsure by about that much, and those from the blank were mostly more negative than the measured ones.", "threshold_shift_of_all_cells_V": {"mean": -0.626, "standard_error": 0.07, "cells": 127, "mean_from_the_stack_with_no_layer": -0.213}, "r2SCAN": {"vacuum_step_hafnia_less_silica_eV": -0.22, "slab_gap_eV": 3.941, "highest_filled_state_shares": {"Si": 0.0, "O": 0.95, "Hf": 0.05, "Lu": 0.0, "La": 0.0}, "lowest_empty_state_shares": {"Si": 0.01, "O": 0.43, "Hf": 0.06, "Lu": 0.04, "La": 0.46}, "threshold_shift_V": -1.095, "largest_force_left_eV_per_angstrom": 0.11, "dopants": {"La": {"effective_coordination_number": 5.79, "oxygen_bond_angstrom": 2.454, "share_of_its_oxygens_on_Si": 0.31, "share_of_its_oxygens_on_Hf": 0.59}, "Lu": {"effective_coordination_number": 5.52, "oxygen_bond_angstrom": 2.209, "share_of_its_oxygens_on_Si": 0.32, "share_of_its_oxygens_on_Hf": 0.68}}, "Si_O_Si_bridges": 42, "oxygens_on_one_Si": 12, "O_O_bonds": 0}, "structure_from_the_learned_potentials": {"cell_angstrom": [10.5, 10.5, 31.0], "elements": "Si Si Si Si O Si O O O O O O O O Si O Si O O O O Si Si O Si O Si Si O Si O Si O O Si O O Si Si O Si O O O Si O Si O O O O O O O O Si O O O Si O O O O O O Si O O O Si O O O O Hf Hf Hf O O Hf O Hf O Hf O O Hf O O Hf Hf O O Hf Hf O O Hf Hf O O O O Hf O O Hf O Hf O O Hf O O O O O O O Hf O O O O Hf Hf O O O O O Hf Hf O O O O O O O O Hf Hf O O O O Lu O Lu Lu O O O O O La La La Lu Lu La O O O O La La O O O O Lu", "tags": "101101010100101010011001100100000010100100011100110111110010110101011110122222222111122111122121111111221112212121212212111211212211122212122222111111111111111111111111111111", "positions_angstrom": [[5.229, 1.189, 11.134], [0.029, 0.477, 6.446], [2.525, 9.68, 12.714], [1.47, 0.956, 10.194], [0.359, 4.674, 5.807], [9.588, 2.624, 11.253], [9.82, 3.483, 7.829], [8.996, 1.256, 11.91], [0.684, 6.24, 8.017], [6.777, 1.172, 10.71], [0.181, 1.954, 5.794], [3.672, 9.9, 8.098], [0.121, 7.452, 10.21], [10.15, 7.222, 5.818], [4.364, 3.91, 9.697], [7.643, 7.976, 5.896], [10.341, 6.072, 9.377], [6.54, 6.491, 7.694], [8.519, 3.264, 5.526], [5.036, 1.047, 12.728], [6.519, 8.85, 15.763], [5.299, 6.483, 8.706], [2.772, 0.63, 7.497], [2.322, 4.138, 12.455], [7.907, 0.18, 11.333], [7.267, 3.893, 7.748], [9.726, 9.904, 8.967], [1.866, 4.83, 11.104], [4.418, 3.445, 8.197], [9.18, 8.419, 6.322], [9.658, 9.838, 5.647], [4.358, 3.107, 6.627], [4.987, 6.878, 5.615], [2.139, 1.494, 8.725], [10.221, 3.458, 14.009], [1.559, 10.446, 6.654], [1.291, 8.708, 12.249], [0.732, 6.16, 6.386], [6.57, 6.749, 6.106], [5.159, 7.956, 9.405], [3.713, 6.039, 6.278], [9.44, 8.628, 7.941], [3.912, 6.239, 7.882], [4.702, 2.69, 10.7], [4.064, 9.168, 9.485], [2.234, 6.426, 11.409], [8.556, 4.02, 8.703], [9.779, 0.637, 7.891], [5.925, 6.949, 14.254], [8.953, 2.968, 14.963], [2.232, 6.563, 5.885], [0.551, 2.206, 10.656], [5.317, 5.28, 9.865], [7.328, 9.793, 12.524], [8.587, 3.191, 10.093], [6.507, 7.23, 15.757], [7.074, 5.351, 5.455], [8.817, 5.601, 9.026], [9.659, 3.678, 12.481], [9.993, 3.36, 6.218], [0.411, 4.913, 10.385], [2.334, 0.497, 11.562], [3.708, 4.437, 5.93], [0.606, 10.118, 9.804], [3.584, 1.677, 6.538], [0.772, 2.297, 14.105], [7.146, 3.866, 6.124], [2.852, 4.366, 9.922], [2.683, 8.503, 10.001], [8.542, 9.896, 10.054], [1.539, 7.834, 10.92], [5.812, 2.971, 5.893], [0.657, 6.226, 21.671], [0.647, 6.816, 25.492], [7.65, 6.815, 25.485], [4.15, 0.196, 24.014], [5.899, 2.861, 25.115], [7.649, 0.198, 24.016], [5.899, 4.332, 23.722], [9.401, 6.86, 23.529], [9.398, 2.861, 25.121], [2.625, 7.355, 17.102], [5.978, 1.548, 21.49], [7.569, 2.675, 20.776], [0.738, 10.167, 20.013], [5.9, 6.859, 23.529], [9.4, 4.332, 23.731], [2.972, 2.17, 17.736], [10.39, 3.459, 20.986], [4.465, 7.946, 20.487], [1.37, 6.281, 15.759], [7.65, 5.446, 24.012], [7.645, 4.009, 25.542], [0.548, 8.029, 15.601], [0.65, 5.448, 24.017], [9.202, 6.88, 21.297], [4.048, 5.629, 21.839], [7.722, 0.346, 21.92], [6.042, 10.354, 17.161], [3.787, 4.403, 19.911], [9.719, 8.641, 20.276], [2.316, 0.683, 19.272], [2.396, 1.612, 23.532], [2.398, 9.584, 23.731], [9.382, 1.939, 21.44], [0.194, 5.666, 17.256], [5.452, 5.742, 19.583], [0.647, 0.199, 24.018], [5.901, 1.609, 23.532], [5.905, 6.656, 21.329], [2.395, 6.863, 23.534], [6.729, 3.96, 16.323], [4.149, 5.447, 24.013], [0.377, 9.62, 17.927], [4.151, 6.813, 25.488], [5.417, 6.638, 16.856], [9.398, 9.583, 23.726], [4.15, 4.006, 25.54], [4.384, 0.331, 21.904], [5.9, 9.581, 23.725], [4.185, 7.198, 18.4], [9.394, 0.778, 19.639], [7.63, 5.661, 21.884], [0.648, 1.566, 25.492], [1.643, 1.08, 16.683], [7.905, 9.783, 20.121], [2.399, 2.86, 25.118], [4.867, 2.901, 20.557], [7.648, 9.257, 25.542], [0.646, 9.258, 25.543], [7.969, 6.646, 16.157], [4.431, 4.007, 18.064], [2.476, 7.062, 21.387], [2.398, 8.111, 25.119], [4.15, 9.256, 25.542], [0.649, 4.009, 25.545], [9.235, 6.076, 19.515], [7.649, 1.566, 25.491], [7.338, 8.051, 20.998], [4.148, 1.564, 25.487], [2.399, 4.333, 23.729], [9.398, 1.612, 23.535], [5.899, 8.109, 25.115], [9.398, 8.11, 25.115], [4.484, 9.124, 18.006], [7.434, 1.31, 16.969], [0.058, 4.913, 14.709], [7.669, 9.301, 18.179], [5.651, 9.488, 13.75], [3.89, 8.766, 12.689], [8.86, 4.681, 16.29], [0.202, 4.499, 19.236], [0.389, 0.471, 21.808], [3.186, 3.134, 15.967], [4.756, 1.313, 17.886], [2.093, 8.856, 20.678], [5.049, 3.905, 13.966], [2.98, 2.234, 13.87], [4.243, 5.948, 12.952], [6.679, 2.316, 14.568], [4.656, 4.665, 15.99], [1.951, 9.45, 16.364], [9.788, 1.248, 17.137], [9.308, 3.374, 17.955], [2.653, 6.154, 19.574], [4.625, 10.385, 10.372], [3.117, 5.856, 14.845], [9.489, 7.756, 17.779], [6.648, 3.019, 18.554], [2.398, 10.247, 14.215], [2.138, 3.47, 19.096], [6.146, 0.315, 19.802], [5.406, 0.516, 15.292], [3.987, 10.072, 20.007]]}, "structure_after_r2SCAN": {"cell_angstrom": [10.5, 10.5, 31.0], "elements": "Si Si Si Si O Si O O O O O O O O Si O Si O O O O Si Si O Si O Si Si O Si O Si O O Si O O Si Si O Si O O O Si O Si O O O O O O O O Si O O O Si O O O O O O Si O O O Si O O O O Hf Hf Hf O O Hf O Hf O Hf O O Hf O O Hf Hf O O Hf Hf O O Hf Hf O O O O Hf O O Hf O Hf O O Hf O O O O O O O Hf O O O O Hf Hf O O O O O Hf Hf O O O O O O O O Hf Hf O O O O Lu O Lu Lu O O O O O La La La Lu Lu La O O O O La La O O O O Lu", "tags": "101101010100101010011001100100000010100100011100110111110010110101011110122222222111122111122121111111221112212121212212111211212211122212122222111111111111111111111111111111", "positions_angstrom": [[5.223, 1.247, 11.05], [0.029, 0.477, 6.446], [2.484, 9.829, 12.628], [1.424, 0.974, 10.145], [0.359, 4.674, 5.807], [9.539, 2.646, 11.219], [9.82, 3.483, 7.829], [8.899, 1.335, 11.934], [0.684, 6.24, 8.017], [6.754, 1.166, 10.564], [0.181, 1.954, 5.794], [3.672, 9.9, 8.098], [0.092, 7.472, 10.202], [10.15, 7.222, 5.818], [4.371, 3.963, 9.685], [7.643, 7.976, 5.896], [10.333, 6.087, 9.371], [6.54, 6.491, 7.694], [8.519, 3.264, 5.526], [5.026, 1.236, 12.641], [6.41, 9.377, 15.633], [5.299, 6.483, 8.706], [2.772, 0.63, 7.497], [2.048, 4.044, 12.475], [7.86, 0.228, 11.307], [7.267, 3.893, 7.748], [9.726, 9.904, 8.967], [1.812, 4.858, 11.153], [4.418, 3.445, 8.197], [9.18, 8.419, 6.322], [9.658, 9.838, 5.647], [4.358, 3.107, 6.627], [4.987, 6.878, 5.615], [2.139, 1.494, 8.725], [10.16, 3.823, 13.913], [1.559, 10.446, 6.654], [1.252, 8.822, 12.219], [0.732, 6.16, 6.386], [6.57, 6.749, 6.106], [5.148, 7.96, 9.409], [3.713, 6.039, 6.278], [9.44, 8.628, 7.941], [3.912, 6.239, 7.882], [4.719, 2.732, 10.628], [4.043, 9.173, 9.496], [2.116, 6.46, 11.51], [8.556, 4.02, 8.703], [9.779, 0.637, 7.891], [5.898, 7.363, 14.168], [8.764, 3.533, 14.75], [2.232, 6.563, 5.885], [0.437, 2.176, 10.551], [5.37, 5.295, 9.846], [7.211, 9.868, 12.47], [8.515, 3.202, 10.083], [6.467, 7.759, 15.644], [7.074, 5.351, 5.455], [8.817, 5.601, 9.026], [9.704, 3.78, 12.349], [9.993, 3.36, 6.218], [0.428, 4.912, 10.314], [2.293, 0.588, 11.492], [3.708, 4.437, 5.93], [0.637, 10.09, 9.748], [3.584, 1.677, 6.538], [0.517, 2.571, 14.418], [7.146, 3.866, 6.124], [2.918, 4.502, 10.03], [2.681, 8.456, 10.004], [8.578, 9.921, 10.082], [1.492, 7.872, 10.94], [5.812, 2.971, 5.893], [0.569, 6.933, 21.468], [0.541, 7.575, 25.253], [7.544, 7.574, 25.246], [4.044, 0.956, 23.775], [5.793, 3.62, 24.876], [7.543, 0.958, 23.777], [5.793, 5.091, 23.483], [9.295, 7.619, 23.29], [9.292, 3.62, 24.882], [2.632, 7.698, 16.883], [5.886, 2.192, 21.26], [7.464, 3.338, 20.523], [0.62, 10.872, 19.766], [5.794, 7.618, 23.29], [9.294, 5.091, 23.492], [2.966, 2.842, 17.616], [10.264, 4.155, 20.755], [4.404, 8.663, 20.246], [1.349, 6.763, 15.515], [7.544, 6.206, 23.773], [7.539, 4.768, 25.303], [0.588, 8.525, 15.439], [0.544, 6.208, 23.778], [9.116, 7.559, 21.052], [3.956, 6.356, 21.626], [7.625, 1.034, 21.674], [5.957, 10.922, 17.021], [3.726, 5.073, 19.756], [9.652, 9.305, 20.009], [2.202, 1.416, 19.059], [2.29, 2.371, 23.293], [2.292, 10.344, 23.492], [9.279, 2.62, 21.191], [0.096, 6.25, 17.001], [5.367, 6.431, 19.4], [0.541, 0.958, 23.779], [5.795, 2.368, 23.293], [5.829, 7.38, 21.126], [2.289, 7.622, 23.295], [6.645, 4.564, 16.13], [4.043, 6.206, 23.774], [0.356, 10.318, 17.637], [4.045, 7.573, 25.248], [5.387, 7.208, 16.746], [9.292, 10.342, 23.487], [4.044, 4.765, 25.301], [4.27, 1.025, 21.66], [5.794, 10.34, 23.486], [4.118, 7.807, 18.239], [9.288, 1.426, 19.392], [7.532, 6.362, 21.646], [0.542, 2.325, 25.254], [2.021, 1.552, 16.363], [7.832, 10.438, 19.875], [2.293, 3.62, 24.879], [4.786, 3.55, 20.346], [7.542, 10.016, 25.303], [0.54, 10.018, 25.304], [7.953, 7.245, 16.003], [4.384, 4.639, 17.908], [2.367, 7.768, 21.166], [2.292, 8.87, 24.88], [4.044, 10.015, 25.302], [0.543, 4.768, 25.306], [9.2, 6.728, 19.285], [7.543, 2.325, 25.252], [7.286, 8.751, 20.833], [4.042, 2.323, 25.248], [2.293, 5.092, 23.49], [9.292, 2.371, 23.296], [5.793, 8.868, 24.876], [9.292, 8.869, 24.876], [4.182, 9.767, 17.7], [7.416, 1.794, 16.669], [0.032, 5.322, 14.468], [7.521, 9.798, 18.003], [5.496, 9.848, 13.686], [3.85, 8.932, 12.563], [8.788, 5.26, 16.046], [0.139, 5.12, 18.971], [0.293, 1.174, 21.561], [2.862, 3.974, 15.919], [4.765, 2.017, 17.664], [1.992, 9.545, 20.4], [4.899, 4.295, 13.893], [2.844, 2.467, 14.125], [4.345, 6.338, 12.745], [6.54, 2.78, 14.46], [4.547, 5.296, 15.834], [2.089, 9.9, 16.293], [9.851, 1.886, 16.658], [9.334, 3.913, 17.651], [2.574, 6.827, 19.389], [4.579, 10.42, 10.354], [3.1, 6.448, 14.516], [9.485, 8.381, 17.541], [6.598, 3.597, 18.325], [2.446, 10.456, 14.107], [2.089, 4.157, 18.956], [6.046, 0.935, 19.532], [5.197, 1.012, 15.186], [3.857, 10.744, 19.78]]}, "run_times": ["melt and quench of 2 cells with the learned potential PET-MAD, 64 runs (174 atoms): 2,757 to 5,370 s each on 4 vCPUs (AMD EPYC, Intel Xeon).", "r²SCAN relaxation, 128 runs (174 atoms): 119 to 1,285 s each on 16 vCPUs (AMD EPYC, Intel Xeon).", "HSE06 single point, 3 runs (174 atoms): 583 to 1,109 s each on 16 vCPUs (AMD EPYC, Intel Xeon)."]}